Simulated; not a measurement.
{"material": "amorphous InGaZnO₄", "defect": "Cd in place of Zn", "method": "These results are calculated by density functional theory, in the hybrid HSE06 unless a key names another functional. The film is modelled by 6 periodic cells, with no surface, which were chosen from 8 for a low energy and a wide gap. First the learned potential PET-MAD-S 1.6 quenched them from the melt at about 60 K/ps, with springs to keep hot anions from pairing. r²SCAN then aged each by keeping whichever of over 100 local disturbances lowered it, and r²SCAN+rVV10 relaxed it to zero stress. Plain r²SCAN then relaxed its atoms once more. Each site is a random Zn atom of a cell. The film only relaxes about the defect, and isn't melted or annealed with it, so an impurity that was there during growth may be bonded otherwise. Our plane-wave PAW DFT code relaxed each charge at fixed volume and spin, first in r²SCAN (500 eV) from distorted starts and from the neighbouring charges' structures, and then in HSE06 (450 eV) from the best of those, at the k-point (¼, ¼, ¼), with Γ too for the band edges. Spin–orbit coupling and zero-point motion are left out. Charged cells have Kumagai and Oba's correction, and vertical levels that of Gake et al., both in our own code, with the film's dielectric constants from perturbation theory in r²SCAN, at Γ in one to three of its cells.", "known_error": "In our tests, mostly on vacancies, H and main-group guests in oxides and nitrides, a site's thermodynamic level in HSE06 moved by 0.05 eV in VASP at the same structures (root mean square), by 0.2 in a cell four times as large, and by 0.2 with 60% more starts, which moved a mean of six sites by 0.1. Most hardly moved, and a few by 1 eV or more. Those starts moved HSE06's vertical levels by 0.4 eV, and formation energies in both HSE06 and r²SCAN by 0.2, apart from two sites in Si₃N₄. Where we compared them, HSE06's gaps of such cells lay from about 1.5 eV under measured ones (SiO₂ and AlN) to about 1 over (Nb₂O₅), so whether a level near an edge is in a real film's gap isn't settled.", "check_against_measurements": "In HSE06, eleven vertical levels in amorphous oxides were 0.9 eV from measured absorption, photoemission and detrapping energies (root mean square), which misses our bar of 0.6, though an absorption also has the attraction that these leave out. The error in a change was 1.2 eV, against 2.1 for predicting none. HSE06's thermodynamic levels in two silicate glasses failed against redox potentials in melts: under 80% of pairs were in order, and changes were worse than predicting none. A melt compensates each charge and these cells don't, and the errors follow the defect's charge, by about 1 eV for each unit.", "definitions": "A level is the Fermi level at which two relaxed charges are equal in energy, whatever barrier lies between them. A vertical level keeps the atoms of its first charge, and has no attraction between electron and hole. Each method's edges are its own highest filled and lowest empty levels of the same cell with nothing added. They can be tail states, and they and the film's own traps can lie on the miscoordinated atoms that a fast quench leaves. U is the level at which a charge gains an electron less that at which it loses one. It is given only at sites where every carrier is on or beside the defect, and the spin on the Cd changes in both steps with no bond between anions made or broken, so its mean needn't be the difference of the mean levels. A carrier counts as spread if under about half of it lies in a sphere of 15 atoms' volume. So small a cell can't hold a shallow, hydrogen-like state. A state with no unpaired electron is spin-restricted. Each method has its own state of each charge, which is the lowest that it found, except that one with a spread carrier has to be 0.7 eV lower to count, and one with a carrier trapped elsewhere 0.5 eV. Charges that weren't tried can be lower, as the film itself can trap further carriers. A bond is any contact within 0.45 Å of the covalent radii's sum that no third atom bridges at over 80°. Formation energies have the Fermi level at the method's own valence edge, and exchange atoms with hcp Cd and hcp Zn. They leave out what the glass itself gained, where undoing the defect shows a gain. If the Cd held all the change, its formal valence would be the charge plus 2. An atom's spin or share is that in its Voronoi cell.", "charges_tried": ["+1", "0", "−1"], "site": "4 of 6", "place_angstrom": [8.96, 9.74, 2.29], "bonds_of_the_Zn_that_was_there_in_r2scan": "O at 1.95, O at 1.96, O at 1.98, O at 2.06 Å", "the_host_cells_atoms_by_number_of_bonds_in_r2scan": {"Ga": {"4": 9, "5": 5, "6": 1}, "In": {"5": 5, "6": 10}, "O": {"3": 24, "4": 36}, "Zn": {"4": 11, "5": 4}}, "structure_before_relaxing_made_from_the_r2scan_host": {"lattice_angstrom": [[10.903, -0.011, -0.027], [-0.012, 10.698, -0.102], [-0.027, -0.1, 10.955]], "positions_angstrom": {"Ga1": [5.69, 5.49, 4.15], "Ga2": [9.83, 1.01, 4.79], "Ga3": [9.52, 4.23, 11.1], "Ga4": [4.11, -0.54, 3.29], "Ga5": [3.78, 9.61, 0.17], "Ga6": [2.34, 6.7, 9.95], "Ga7": [9.78, 8.36, 5.24], "Ga8": [8.16, 7.44, -0.08], "Ga9": [10.02, 4.22, 5.88], "Ga10": [1.46, 1.82, 6.13], "Ga11": [1.55, 4.39, 7.52], "Ga12": [-0.01, 6.71, 0.47], "Ga13": [7.14, 2.9, 5.71], "Ga14": [5.01, 8.21, 5.47], "Ga15": [5.27, 1.11, 8.09], "In16": [8.59, 1.51, 8.51], "In17": [2.72, 9.09, 8.07], "In18": [6.26, 4.55, 12.26], "In19": [7.21, 10.22, 10.59], "In20": [3.75, 6.66, 1.92], "In21": [1.58, 0.93, 1.96], "In22": [7.14, 10.53, 5.3], "In23": [9.68, 1.56, 0.81], "In24": [7.26, 4.57, 8.95], "In25": [11.16, 9.44, 10.3], "In26": [0.88, 8.36, 2.6], "In27": [9.12, 5.59, 3.28], "In28": [4.13, 5.8, 7.1], "In29": [4.2, 4.17, -1.23], "In30": [3.87, 2.98, 3.33], "O31": [9.85, 7.59, 10.16], "O32": [3.21, 2.49, 10.66], "O33": [10.76, 5.06, 7.33], "O34": [8.02, 0.63, 1.49], "O35": [9.54, 3.87, 1.92], "O36": [7.96, 1.67, 4.49], "O37": [6.08, 3.6, 10.45], "O38": [9.01, 0.54, 6.68], "O39": [3.69, 0.23, 8.37], "O40": [5.23, 7.38, 3.78], "O41": [9.3, 10.7, 9.89], "O42": [10.69, 9.85, 1.39], "O43": [1.63, 2.57, 7.81], "O44": [3.7, 7.79, 6.78], "O45": [4.45, 4.93, 2.85], "O46": [3.91, 9.66, 4.97], "O47": [2.21, 10.51, 0.02], "O48": [7.72, 8.63, 1.25], "O49": [5.56, 3.63, 4.93], "O50": [2.52, 4.99, 6.0], "O51": [9.61, 8.48, 7.1], "O52": [2.04, 9.99, 3.12], "O53": [8.32, 4.37, 5.25], "O54": [5.74, 2.71, 2.07], "O55": [2.07, 6.73, 3.03], "O56": [0.3, 5.04, -0.19], "O57": [-0.04, 4.95, 4.36], "O58": [3.71, 8.11, 9.82], "O59": [3.05, 5.4, 11.16], "O60": [10.59, 1.43, 3.07], "O61": [8.25, 6.23, 7.98], "O62": [0.65, 8.06, 4.85], "O63": [8.11, 5.48, 10.88], "O64": [6.79, 0.59, 8.94], "O65": [1.24, 7.59, 8.7], "O66": [5.65, 6.68, 0.85], "O67": [0.68, 2.01, 0.3], "O68": [3.73, 1.06, 2.41], "O69": [1.96, 3.17, 2.44], "O70": [5.79, 6.15, 5.9], "O71": [6.55, 8.85, 6.33], "O72": [7.79, 3.18, 7.49], "O73": [5.41, 5.67, 8.77], "O74": [10.7, 2.55, 5.58], "O75": [2.7, 5.26, 8.66], "O76": [1.02, 10.36, 8.58], "O77": [4.71, 2.93, 8.02], "O78": [8.9, 2.84, 10.13], "O79": [7.13, 5.43, 2.98], "O80": [0.73, 0.15, 5.84], "O81": [7.06, 8.27, 9.62], "O82": [9.15, 9.87, 4.26], "O83": [2.93, 2.13, 5.09], "O84": [6.08, 10.27, 3.39], "O85": [8.66, 7.05, 4.75], "O86": [10.09, 7.01, 2.05], "O87": [5.94, 1.32, 6.31], "O88": [4.17, 8.82, 1.79], "O89": [1.47, 7.77, 0.44], "O90": [5.23, 10.69, 0.02], "Zn91": [7.69, 8.19, 7.76], "Zn92": [10.29, 6.86, 8.16], "Zn93": [1.55, 6.1, 4.72], "Zn94": [0.2, 3.35, 3.21], "Zn95": [1.78, 3.77, 0.58], "Zn96": [10.51, 10.23, 7.29], "Zn97": [5.43, 7.18, 9.97], "Zn98": [4.33, 2.7, 6.2], "Zn99": [1.98, 9.57, 5.04], "Zn100": [7.74, 6.07, 6.13], "Zn101": [6.83, 1.35, 2.84], "Zn102": [2.18, 1.23, 9.48], "Zn103": [4.72, 1.74, 0.7], "Zn104": [6.16, 8.3, 2.34], "Cd105": [8.96, 9.74, 2.29]}}, "gap_in_hse06_ev": 2.78, "gap_in_r2scan_ev": 1.63, "levels": [{"charges": "+1/0", "above_valence_edge_in_hse06_ev": 0.64, "below_conduction_edge_in_hse06_ev": 2.15, "above_valence_edge_in_r2scan_ev": -0.08, "notes_on_hse06": ["Here a carrier lies mainly on the film's atoms beyond the defect's first neighbours at charge +1, in a trap that the film has anyway or that the defect made."]}, {"charges": "0/−1", "above_valence_edge_in_hse06_ev": null, "below_conduction_edge_in_hse06_ev": null, "notes_on_hse06": ["Here there is no value, as a carrier is spread over the cell at charge −1."]}], "states_in_hse06": [{"charge": "+1", "unpaired_electrons": 1, "carriers": "some trapped elsewhere in the film", "lowest_of_the_charges_tried_at_fermi_levels": "below 0.64 eV", "formation_energy_in_r2scan_ev": 0.9, "correction_included_in_hse06_ev": 0.27, "bonds_of_the_added_Cd": "O at 2.13, O at 2.13, O at 2.23, O at 2.41, O at 2.48 Å", "atoms_with_most_spin": [{"atom": "O66", "spin": 0.79, "from_the_added_atom_angstrom": 4.8, "bonds": "Zn at 2.04, In at 2.20, In at 2.36 Å"}, {"atom": "O59", "spin": 0.17, "from_the_added_atom_angstrom": 6.8, "bonds": "Ga at 1.93, Zn at 2.07, In at 2.19, In at 2.34 Å"}], "other_minima": [{"uncorrected_energy_over_this_in_hse06_ev": 0.11, "unpaired_electrons": 1}, {"uncorrected_energy_over_this_in_hse06_ev": 0.45, "unpaired_electrons": 1}], "unpaired_electrons_tried_in_either_method": [1], "starts": {"HSE06": 4, "r²SCAN": 15}, "largest_force_ev_per_angstrom": 0.009, "relaxed_positions_of_atoms_that_moved_over_0.15_angstrom": {"Ga3": [10.08, 3.61, 11.13], "Ga8": [8.05, 7.39, -0.27], "Ga12": [-0.17, 6.64, 0.51], "In18": [6.67, 4.37, 12.16], "In20": [3.8, 6.69, 2.09], "In23": [9.74, 1.0, 1.04], "In24": [7.46, 4.53, 9.01], "O34": [7.86, 0.51, 1.48], "O37": [6.12, 3.44, 10.42], "O45": [4.25, 4.96, 3.11], "O48": [7.4, 8.47, 1.08], "O56": [0.47, 5.04, -0.07], "O59": [3.23, 5.51, 11.22], "O66": [5.45, 6.4, 0.67], "O67": [0.34, 2.21, 0.4], "O77": [4.59, 2.83, 8.04], "O78": [8.97, 3.14, 9.8], "O81": [6.96, 8.28, 9.49], "O82": [9.15, 9.86, 4.45], "Zn95": [2.05, 3.99, 0.72], "Zn97": [5.35, 7.19, 9.79], "Zn102": [2.31, 1.27, 9.35], "Zn104": [6.08, 8.53, 2.46], "Cd105": [8.86, 9.21, 2.44]}}, {"charge": "0", "unpaired_electrons": 0, "lowest_of_the_charges_tried_at_fermi_levels": "above 0.64 eV", "formation_energy_in_r2scan_ev": 0.82, "bonds_of_the_added_Cd": "O at 2.08, O at 2.11, O at 2.25, O at 2.48, O at 2.51 Å", "other_minima": [{"uncorrected_energy_over_this_in_hse06_ev": 0.06, "unpaired_electrons": 0}], "unpaired_electrons_tried_in_either_method": [0], "starts": {"HSE06": 2, "r²SCAN": 9}, "largest_force_ev_per_angstrom": 0.027, "relaxed_positions_of_atoms_that_moved_over_0.15_angstrom": {"Ga3": [9.97, 3.71, 11.12], "Ga8": [8.01, 7.4, -0.28], "Ga12": [-0.24, 6.68, 0.51], "In18": [6.47, 4.56, 12.18], "In23": [9.77, 1.07, 0.98], "In24": [7.39, 4.54, 9.04], "O34": [7.87, 0.64, 1.41], "O35": [9.56, 4.01, 1.95], "O45": [4.28, 4.95, 3.06], "O48": [7.5, 8.59, 1.04], "O67": [0.32, 2.35, 0.36], "O77": [4.58, 2.83, 8.05], "O78": [8.87, 3.13, 9.84], "O81": [6.9, 8.28, 9.5], "O82": [9.17, 9.87, 4.48], "O86": [10.0, 7.17, 2.11], "O89": [1.31, 7.74, 0.44], "Zn95": [1.91, 3.87, 0.64], "Zn102": [2.31, 1.24, 9.32], "Zn104": [6.05, 8.18, 2.23], "Cd105": [8.82, 9.36, 2.46]}}, {"charge": "−1", "unpaired_electrons": 1, "carriers": "some spread over the cell", "bonds_of_the_added_Cd": "O at 2.09, O at 2.12, O at 2.24, O at 2.49, O at 2.50 Å", "atoms_with_most_spin": [{"atom": "In17", "spin": 0.04, "from_the_added_atom_angstrom": 7.2, "bonds": "O at 2.06, O at 2.08, O at 2.17, O at 2.21, O at 2.22 Å"}], "other_minima": [{"uncorrected_energy_over_this_in_hse06_ev": 0.07, "unpaired_electrons": 1}], "unpaired_electrons_tried_in_either_method": [1], "starts": {"HSE06": 3, "r²SCAN": 11}, "largest_force_ev_per_angstrom": 0.015, "relaxed_positions_of_atoms_that_moved_over_0.15_angstrom": {"Ga3": [9.96, 3.72, 11.12], "Ga8": [8.01, 7.4, -0.28], "Ga12": [-0.24, 6.68, 0.51], "In18": [6.47, 4.56, 12.18], "In23": [9.77, 1.07, 0.99], "In24": [7.39, 4.53, 9.03], "O34": [7.88, 0.63, 1.41], "O45": [4.28, 4.95, 3.06], "O48": [7.49, 8.59, 1.04], "O67": [0.32, 2.35, 0.35], "O78": [8.87, 3.13, 9.83], "O81": [6.9, 8.28, 9.49], "O82": [9.16, 9.87, 4.48], "O86": [10.0, 7.16, 2.11], "O89": [1.31, 7.74, 0.45], "Zn95": [1.91, 3.87, 0.63], "Zn102": [2.3, 1.24, 9.33], "Zn103": [4.83, 1.85, 0.64], "Zn104": [6.05, 8.2, 2.23], "Cd105": [8.83, 9.34, 2.45]}}]}